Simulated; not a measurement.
{"formula": "NiPd14Sb", "space_group": "Amm2", "property": "plasma frequency and Fermi velocity", "method": {"name": "r²SCAN", "program": "The DFT code and BoltzTraP2 26.3.1", "known_error": "In our tests on 28 metals, its plasma frequencies missed the measured ones by 13% in the median and were mostly too high, most of all in the magnets Fe and FeSn, at 1.7 and 2.6 times the measured."}, "notes": ["BoltzTraP2 interpolated the bands from 7168 irreducible k-points. The sums over the Fermi surface are at 300 K, without spin–orbit coupling. The plasma frequency is Drude's, unscreened. All electrons are taken to have one mean free path λ, which isn't calculated. Correlations that make electrons heavier are left out.", "These are the figures of the magnetic order that is given, and can change much with that order.", "The remaining notes are on the crystal's structure and ground state.", "r²SCAN can give a metal moments that are too large, or that the real one lacks, and can choose the wrong order."], "values": {"plasma_frequency_eV": 3.19, "rms_fermi_velocity_1e5_m_per_s": 2.32, "resistivity_times_mean_free_path_1e-16_ohm_m2": 13.8, "lowest_plasma_frequency_eV": 2.55, "highest_plasma_frequency_eV": 3.64, "resistivity_times_mean_free_path_along_best_axis_1e-16_ohm_m2": 10.5, "resistivity_times_mean_free_path_along_worst_axis_1e-16_ohm_m2": 20.1, "spin_polarisation_of_current_percent": 9}, "structure": {"cell": {"a": 9.04, "b": 5.617, "c": 9.483}, "sites": [["Ni", "2a", 0, 0, 0], ["Pd", "2b", 0.5, 0, 0.1357], ["Pd", "2b", 0.5, 0, 0.6372], ["Pd", "4c", 0.2506, 0, 0.8129], ["Pd", "4c", 0.2538, 0, 0.3108], ["Pd", "4d", 0, 0.2507, 0.247], ["Pd", "4e", 0.5, 0.2497, 0.8877], ["Pd", "8f", 0.2415, 0.2477, 0.0604], ["Sb", "2a", 0, 0, 0.4902]], "relaxed_in": "r²SCAN", "starting_structure": "a calculated one from the Alexandria database"}, "ground_state": {"method": "r²SCAN", "program": "dft", "energy_above_hull_meV_per_atom": 41, "magnetic_order": "ferromagnetic"}, "notes_on_the_results": {"notes": ["The plasma frequency is 3.64 eV along b, 3.28 along c and 2.55 along a, with a root mean square of 3.19.", "The resistivity times λ is 10.5 × 10⁻¹⁶ Ω m² along b, 13.8 along c and 20.1 along a, with a harmonic mean of 13.8.", "The mean plasma frequency is 2.36 eV for the majority spin and 2.15 eV for the minority spin, which add in squares. In these sums the two spins have 0.24 and 0.85 states per eV and atom, with root-mean-square velocities of 3.62 and 1.77 × 10⁵ m/s. With one relaxation time, the current's spin polarisation is 9%, in favour of the majority spin."]}, "run_times": {"this_property": ["r²SCAN single point with band energies, 56 runs (16 atoms, 960 k-points, spin-polarised): from 2.2 min (bands at 266 k-points) to 10 min (bands at 246 k-points) on 16 vCPUs, summing to 4.8 h.", "BoltzTraP2, band interpolation and Boltzmann transport, 5 runs (16 atoms): from 11 s (39 bands, 72 irreducible k-points) to 62 s (40 bands, 2,712 irreducible k-points) on 4 vCPUs, summing to 1.9 min.", "BoltzTraP2, band interpolation and Boltzmann transport (16 atoms, 40 bands, 7,168 irreducible k-points): 4.1 min on 32 vCPUs (AMD EPYC).", "Together these used 80 vCPU-hours."]}}